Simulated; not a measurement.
{"formula": "Cs3AmF7", "space_group": "Cm", "property": "magnetic ground state among collinear orders", "method": {"name": "r²SCAN", "program": "dft", "known_error": "On compounds of Ce, Yb and the actinides in our tests, it told rightly whether a magnet has a net moment or is an antiferromagnet in 29 of 41, and gave moments to 30 of 43 that have no magnetic order."}, "notes": ["The moments are spins alone, and a site's is that within a sphere whose radius is about 0.4 of its atom's shortest bond.", "The values with spin–orbit coupling rest on a further run, with no atom moved and the spins started along c. All the others leave it out.", "Nearly all the compounds of Am from which the hull is built are copies of like elements' compounds, so a missing competing phase is likelier than usual.", "A partly filled 5f shell has several states in r²SCAN, and a calculation can end in one that is up to 0.1 eV per atom above the lowest, with another gap and another ranking of the magnetic orders. In our tests against measurement, r²SCAN bound trivalent americium too weakly, by about 0.8 eV for each Am atom, and tetravalent by 0.4. So it can make americium divalent where it really isn't.", "The moments on americium are the spins alone, without the orbital moment, which opposes the spin and is usually as large or larger. The real moments on americium, and their order, may be quite different, or they may vanish.", "r²SCAN puts the filled 5f levels of americium too high and the empty ones too low, so the real gap may be much wider than r²SCAN's, as it was by 1.5 to 2 eV in our tests of three dioxides.", "With spin–orbit coupling a gap in r²SCAN is usually too narrow, so it needn't be nearer the real one than the gap without."], "caution": "Some of these results are doubtful; see the notes after them.", "structure": {"cell": {"a": 9.84, "b": 9.039, "c": 7.503, "beta": 129.45}, "sites": [["Cs", "2a", 0, 0, 0], ["Cs", "4b", 0.0147, 0.2656, 0.5677], ["Am", "2a", 0.5518, 0, 0.1145], ["F", "2a", 0.3779, 0, 0.1974], ["F", "2a", 0.705, 0, 1.0011], ["F", "2a", 0.8232, 0, 0.4801], ["F", "4b", 0.1196, 0.2737, 0.2722], ["F", "4b", 0.3845, 0.1597, 0.831]], "relaxed_in": "r²SCAN", "starting_structure": "a guess, made by putting other elements into another crystal's structure, with its cell estimated from like compounds, by learned potentials and a fit to DFT's volumes"}, "values": {"magnetic_order": "ferromagnetic", "kind_of_order_is_decided_in_this_method": false, "net_moment_μB_per_formula_unit": 5.0, "magnetisation_T": 0.23, "site_moments_μB": {"Am": 4.5}, "with_spin_orbit": {"sizes_of_spin_moments_μB": {"Am": 4.31}, "net_spin_moment_μB_per_formula_unit": 4.83}, "without_it_on_the_same_k_points": {"sizes_of_spin_moments_μB": {"Am": 4.5}, "net_spin_moment_μB_per_formula_unit": 5.0}}, "ground_state": {"method": "r²SCAN", "program": "dft", "energy_above_hull_meV_per_atom": 9}, "notes_on_the_results": {"notes": ["The lowest orders that were compared lie within 1 meV per magnetic atom of each other, so in this method the crystal would order only below about 10 K, if at all, unless other pairs of spins couple more strongly.", "The crystal lies 9 meV per atom above another structure of this formula, one built by analogy with a form of Na₃CeF₇, in space group Cm too but with its atoms arranged differently.", "The magnetic order is undecided, since the lowest states are too close to rank with confidence. One of them has opposed spins and no net moment, and the values are for another.", "This is the lowest state found from five collinear starts. With the full k-points, and relaxed only where that promised a gain, the best other state, in which the share of Am–Am pairs that are opposed is all at 6.68 Å and none at 7.35 Å, lies within 0.1 meV per Am of it."]}}